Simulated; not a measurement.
{"formula": "BaSrPtAl", "space_group": "R3m", "property": "orbital make-up of the electronic states", "method": {"name": "r²SCAN+rVV10, with Löwdin's projections of the states", "program": "our DFT code", "known_error": "In our tests on 61 crystals, our DFT code and VASP agreed within 0.05 eV on a centre and 1 point on a share nine times in ten, but another choice of orbitals often changes a share by 10 to 60% of itself, and typically moves a centre by 0.1 eV, or by 0.3 for an early metal's d and 0.7 for a metal's p."}, "notes": ["Our DFT code projects the states on free atoms' orbitals, made orthogonal by Löwdin's method, and our own script averages over energy, so counts and shares are approximate.", "A shell's centre is the mean energy of the middle 80% of its filled states, over all its element's atoms, and its marks are the means around their 10% and 90% points. Its count includes its share of the bonds, so a formally empty shell has one too.", "Energies are from the Fermi level, and states are counted down to −12 eV, or −17 for Ba 5p and Al 3p. A shell may have gaps between its marks, so its centre is a mean and needn't be a level. Weight in a distant band can pull a mark far out, and the centre too.", "Densities of states are of both spins, and are converged to about 5%, except beside narrow peaks and in dips. Those at the Fermi level are averaged over about 0.1 eV, so beside a steep edge they take in its tail.", "The rest of the states lies in shells that aren't named, such as most elements' outer s, or in no orbital, as between the atoms. Most metals' empty p shells aren't projected on, so their neighbours' counts and shares take in part of that weight.", "The empty d shells of Ba and Sr are projected on for the shares, and not for the counts.", "The d shells of Ba and Sr are wide enough to take in part of the neighbours' states, so their weight at the Fermi level can be too high.", "These states are calculated without spin–orbit coupling, which would split Ba 5p and Pt 5d."], "caution": "The crystal's structure or ground state is in some doubt; see the notes after the results.", "values": {"filled_shells": {"Ba 5p": {"electrons_per_atom": 6.0, "centre_eV": -14.19, "lower_mark_eV": -14.4, "upper_mark_eV": -14.1}, "Pt 5d": {"electrons_per_atom": 9.3, "centre_eV": -3.47, "lower_mark_eV": -4.5, "upper_mark_eV": -2.6}, "Al 3p": {"electrons_per_atom": 2.5, "centre_eV": -2.49, "lower_mark_eV": -5.2, "upper_mark_eV": -0.2}}, "states_at_the_fermi_level_per_eV_per_atom": 0.71, "mean_states_per_eV_per_atom_in_ranges_from_the_fermi_level": {"−1.5 to 0 eV": 0.52, "−0.3 to 0 eV": 0.85, "0 to 0.3 eV": 0.81, "0 to 1.5 eV": 0.97}, "shares_at_the_fermi_level_percent": {"Ba 5d": 29, "Al 3p": 25, "Sr 4d": 19, "Pt 5d": 7, "the rest": 20}, "states_at_the_fermi_level_per_eV_per_atom_of_its_element": {"Ba 5d": 0.81, "Sr 4d": 0.54, "Pt 5d": 0.21, "Al 3p": 0.72}}, "structure": {"cell": {"a": 4.364, "c": 25.437}, "sites": [["Ba", "3a", 0, 0, 0], ["Sr", "3a", 0, 0, 0.1752], ["Pt", "3a", 0, 0, 0.7582], ["Al", "3a", 0, 0, 0.425]], "relaxed_in": "r²SCAN+rVV10", "starting_structure": "a calculated one from the Alexandria database"}, "ground_state": {"method": "r²SCAN+rVV10", "program": "our DFT code", "energy_above_hull_meV_per_atom": 56, "magnetic_order": "ferromagnetic", "kind_of_order_is_decided_in_this_method": false}, "notes_on_the_results": {"notes": ["Within 1.5 eV of the Fermi level the density of states, per eV and atom and averaged over about 0.1 eV, is highest (1.25) at +0.65 eV. Within 1.5 eV of the Fermi level it is lowest (0.21) at the lower end of that range.", "The remaining notes are on the crystal's structure and ground state.", "The magnetic order is undecided, since no order with opposed spins was tried. DFT often gives a metal weak moments that the real one lacks, so this one's may not be real."]}, "run_times": {"this_property": ["Our DFT code, r²SCAN+rVV10 single point with density of states, 4 runs (4 atoms, 10×10×10 k-mesh, 18×18×18 k-mesh for the density of states, spin-polarised): 86 s to 1.7 min each on 16 vCPUs, summing to 6.3 min.", "Of these, the runs added for the analysis of the shells (methods run: r²SCAN+rVV10) used 55 vCPU-minutes.", "Of these, the runs added for the analysis of the Fermi level (methods run: r²SCAN+rVV10) used 46 vCPU-minutes.", "A calculation may also rest on runs that weren't added for it."]}}